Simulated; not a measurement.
{"molecule": "Rh(CO)4", "what": "The cross section and rate for the ionisation of tetracarbonylrhodium by electrons, with its polarisability, in the gas", "formula": "C4O4Rh", "ligands": {"CO": "carbonyl"}, "about": "Each species is calculated as one molecule in vacuum, in its lowest form found. Molecules are chosen to fill series, and some have never been made.", "series": ["The ions of M(CO)4, in the gas", "The ions of Rh(CO)ₙ, in the gas"], "method": {"structure": "The lowest form found of the neutral, a doublet, from starts that the learned potential OrbMol-v2 proposed. It was relaxed in ωB97X-D3(BJ), in PySCF.", "cross_section": "The binary-encounter-Bethe (BEB) model of Kim and Rudd (Phys. Rev. A 50, 3954), a formula with no fitted constant, on the binding and kinetic energies of Hartree–Fock orbitals from PySCF 2.15.1. Those are in def2-TZVP. The level with the largest share (100%) of the orbital that ωB97X-D3(BJ)'s ion lacks is moved to ωB97M-V's vertical ionisation energy, as is any that lies above that, and the others keep Hartree–Fock's energies, which are often too deep. The rates depend strongly on those levels, so they're rougher than the peak. It's the total over all the ions that a collision gives, but leaves out excitation followed by autoionisation. Orbitals of like energies are listed together. Atoms beyond Ne have that basis uncontracted, and SBKJC core potentials, after Huo and Kim (Chem. Phys. Lett. 319, 576). Ionisation from those cores is left out.", "on_G₀W₀'s_levels": "The same sum, on ωB97X-D3(BJ)'s orbitals in that basis, with their binding energies from PySCF's G₀W₀ (density-fitted, by analytic continuation), and with no level moved. Each estimates a band of the photoelectron spectrum, without spin–orbit coupling, though beyond about 20 eV a real band often breaks up into satellites. Levels that DFT puts deeper than 40 eV only keep DFT's energies, and are marked so. A level's make-up is Löwdin's, in the free atoms' orbitals. Each spin has levels of its own, which only roughly stand for the ion's multiplets.", "dipole_and_polarisability": "ωB97M-V without its VV10 term, in PySCF, with all electrons in x2c-TZVPPall and diffuse functions. The polarisability is the electronic part alone, from the dipole in small static fields."}, "checks_against_measurements": ["On 1 measured peak cross section of a transition metal's compound, BEB on Hartree–Fock's levels is off by 0.30 Å² (2.0%), but that is too few to judge. BEB on G₀W₀'s levels is off by 9.7%.", "The rates, and the cross sections away from the peak, aren't checked.", "On 23 measured first photoelectron bands of transition metals' compounds (mostly closed shells), G₀W₀ is off by a mean of 0.25 eV (2.6%) and at most 0.7 eV, which passes the limit of 5% that was set beforehand. Their deeper levels aren't checked.", "On 16 measured polarisabilities (of hydrides, halides, three metallocenes and OsO4), ωB97M-V is off by a mean of 0.31 Å³ (3.6%), which passes the limit of 6% that was set beforehand, as do its trends. It had no case like this one, so this counts as unchecked."], "vertical_ionisation_energy_eV": {"ωB97M-V": 7.34, "PBE0-D3(BJ)": 7.56, "r²SCAN-D4": 7.73, "B2GP-PLYP-D3(BJ)": 7.6}, "Hartree–Fock_orbitals_[binding_eV,kinetic_eV,electrons]": [[7.5, 47.2, 1, "moved to the ionisation energy"], [10.8, 65.0, 4], [11.0, 68.4, 1], [11.3, 65.6, 1], [12.8, 69.2, 2], [17.3, 53.6, 7], [17.7, 52.1, 7], [18.2, 52.4, 7], [18.9, 54.8, 1], [19.4, 50.9, 2], [22.2, 70.3, 6], [22.8, 61.6, 2], [41.5, 77.9, 8], [65.1, 64.8, 6], [102.6, 43.3, 2], [310.1, 436.2, 8], [562.4, 794.4, 8]], "BEB_cross_section_Å²": {"8 eV": 0.068, "10 eV": 0.283, "12 eV": 0.685, "15 eV": 1.63, "20 eV": 3.56, "30 eV": 8.15, "50 eV": 12.7, "70 eV": 14.3, "100 eV": 14.8, "200 eV": 12.8, "500 eV": 8.07, "1000 eV": 5.04}, "its_peak": {"eV": 95, "Å²": 14.8}, "BEB_rate_coefficient_for_Maxwellian_electrons_m³_per_s": {"kT = 2 eV": {"value": 4.1e-16, "with_the_methods'_highest_and_lowest_ionisation_energies": [3.5e-16, 4.1e-16]}, "kT = 3 eV": {"value": 2.6e-15, "with_the_methods'_highest_and_lowest_ionisation_energies": [2.3e-15, 2.6e-15]}, "kT = 5 eV": {"value": 1.5e-14, "with_the_methods'_highest_and_lowest_ionisation_energies": [1.4e-14, 1.5e-14]}, "kT = 10 eV": {"value": 8.3e-14, "with_the_methods'_highest_and_lowest_ionisation_energies": [8.1e-14, 8.3e-14]}}, "on_G₀W₀'s_levels": {"G₀W₀_levels_[binding_eV,kinetic_eV,electrons,make-up]": [[7.3, 52.4, 1, "34% C 2p, 25% Rh 4d"], [9.2, 66.1, 3, "72% Rh 4d"], [9.5, 65.0, 3, "70% Rh 4d"], [10.9, 69.1, 2, "77% Rh 4d, 20% O 2p"], [15.0, 54.8, 2, "30% C 2s, 26% O 2p"], [15.1, 55.3, 2, "29% O 2p, 28% C 2s"], [16.2, 54.1, 12, "65% O 2p, 29% C 2p"], [16.2, 57.3, 1, "29% Rh 4d, 29% O 2p"], [16.5, 51.6, 4, "59% O 2p, 32% C 2p"], [16.6, 57.4, 2, "38% O 2p, 20% C 2p"], [16.9, 56.6, 1, "46% O 2p, 21% C 2p"], [19.2, 69.8, 6, "51% O 2p, 20% C 2s"], [19.5, 58.2, 1, "31% O 2p, 29% C 2s"], [19.7, 56.8, 1, "30% C 2s, 28% O 2p"], [35.2, 79.1, 8, "57% O 2s"], [57.4, 65.3, 4, "98% Rh 4p", "DFT's"], [58.1, 65.1, 2, "98% Rh 4p", "DFT's"], [91.0, 43.9, 2, "95% Rh 4s", "DFT's"], [283.5, 435.4, 8, "100% C 1s", "DFT's"], [525.7, 793.7, 8, "100% O 1s", "DFT's"]], "BEB_cross_section_Å²": {"8 eV": 0.0707, "10 eV": 0.451, "12 eV": 1.29, "15 eV": 2.51, "20 eV": 5.56, "30 eV": 11.0, "50 eV": 16.0, "70 eV": 17.6, "100 eV": 17.9, "200 eV": 15.2, "500 eV": 9.42, "1000 eV": 5.85}, "its_peak": {"eV": 88, "Å²": 17.9}, "BEB_rate_coefficient_for_Maxwellian_electrons_m³_per_s": {"kT = 2 eV": 6.5e-16, "kT = 3 eV": 4.1e-15, "kT = 5 eV": 2.3e-14, "kT = 10 eV": 1.1e-13}, "agreement": "Its first level, at 7.28 eV, is 1% below ωB97M-V's vertical ionisation energy. Its peak is 21% above that on Hartree–Fock's levels, and its rate at kT = 3 eV is 59% above theirs."}, "in_ωB97M-V": {"dipole_moment_D": 0.01, "mean_polarisability_Å³": 15.0}, "atoms_in_ωB97X-D3(BJ)_Å": "Rh 0.000 0.000 0.000; C 1.702 -0.946 -0.109; O 2.695 -1.487 -0.217; C -1.417 0.569 1.214; O -2.262 0.919 1.887; C -1.047 -1.398 -0.870; O -1.651 -2.234 -1.343; C 0.763 1.778 -0.245; O 1.225 2.810 -0.351", "run_times": ["ωB97X-D3(BJ) relaxations of a neutral species, with its vibrations, and its single points in four functionals and with spin–orbit coupling, and its ions at that structure, its Hartree–Fock orbitals and its dipole in small fields, in PySCF (9 atoms): 879 s on 8 vCPUs (AMD EPYC).", "ωB97X-D3(BJ) single points of a neutral and its cation, with the neutral's Hartree–Fock orbitals and G0W0 levels, in PySCF (9 atoms): 176 s on 8 vCPUs (Intel Xeon)."]}